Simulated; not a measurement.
{"formula": "Cr2PaNpO8", "space_group": "C2", "property": "band gap", "method": {"name": "HSE06, without phonons or spin–orbit coupling", "program": "dft", "known_error": "We have no test on such magnets, and in our tests on four magnetic dioxides of actinides HSE06 missed the measured gap by 0.3 eV on average."}, "notes": ["The least direct gap is taken within one spin.", "Excitations within a partly filled d shell can absorb light far below this gap.", "Spin–orbit coupling, which is left out, splits a partly filled f shell, and may change this gap markedly.", "Coordinates of k are in the reciprocal axes of the conventional cell.", "The remaining notes are on the crystal's structure and ground state.", "Few compounds of Pa have been made, so a missing competing phase is likelier than usual.", "A partly filled 5f shell has several states in r²SCAN, and a calculation can end in one that is up to 0.1 eV per atom above the lowest, with another gap and another ranking of the magnetic orders. An order of the 5f electrons can distort a crystal far more here than it really does: in our tests it strained a cubic one by 3.5%.", "The ground state's moments on neptunium are the spins alone, without the orbital moments that spin–orbit coupling brings. The real moments on neptunium, and their order, may be quite different, or they may vanish.", "r²SCAN puts the filled 5f levels of neptunium too high and the empty ones too low, so the real gap may be much wider than r²SCAN's, as it was by 1.5 to 2 eV in our tests of three dioxides.", "r²SCAN+U can choose the wrong magnetic order, or give one to a crystal that really has none."], "caution": "The crystal's structure or ground state is in some doubt; see the notes after the results.", "structure": {"cell": {"a": 6.567, "b": 10.92, "c": 4.992, "beta": 127.73}, "sites": [["Cr", "2a", 0, 0, 0], ["Cr", "2b", 0, 0.8526, 0.5], ["Pa", "2a", 0, 0.5456, 0], ["Np", "2b", 0, 0.2705, 0.5], ["O", "4c", 0.166, 0.1276, 0.9116], ["O", "4c", 0.1669, 0.7277, 0.4086], ["O", "4c", 0.2398, 0.966, 0.4899], ["O", "4c", 0.2477, 0.8889, 0.9926]], "relaxed_in": "r²SCAN+U (U = 1 eV on Cr)", "starting_structure": "a calculated one from the Alexandria database"}, "values": {"band_gap_eV": 2.92, "gap_type": "indirect", "valence_top_at": "zone-boundary point k = (1, 0, −0.5)", "conduction_bottom_at": "zone-boundary point k = (0, 0, 0.5)", "least_direct_gap_eV": 2.97, "least_direct_gap_at": "zone-boundary point k = (1, 0, −0.5)", "band_gap_with_spin_orbit_eV": null, "sizes_of_the_largest_moments_within_atomic_spheres_μB": {"Cr": 2.43, "Np": 1.81, "O": 0.1}}, "ground_state": {"method": "r²SCAN+U", "program": "dft", "energy_above_hull_meV_per_atom": 60, "band_gap_eV": 1.21, "band_gap_with_spin_orbit_eV": 1.08, "magnetic_order": "ferrimagnetic", "kind_of_order_is_decided_in_this_method": false}, "notes_on_the_results": {"notes": ["Both edges belong to the majority spin.", "HSE06 with spin–orbit coupling isn't set up here for magnets. The change that the coupling makes in r²SCAN+U would leave a gap of 2.79 eV, but what it does to this partly filled shell there needn't hold in HSE06.", "The remaining notes are on the crystal's structure and ground state.", "The crystal's relaxation moved far from the starting structure.", "The crystal's relaxation began in space group I-4 with 12 atoms in the primitive cell, and didn't keep that symmetry.", "The magnetic order is undecided, since the lowest states are too close to rank with confidence.", "The gap depends on the order: in r²SCAN+U and on the same k-points, another state, with opposed spins and no net moment, has a gap that is 0.09 eV wider.", "Against the structure on which the magnetic orders were first compared, the lowest one's relaxation strains the crystal by up to 6.0% and shifts atoms by up to 0.51 Å."]}, "run_times": {"this_property": ["HSE06 single point with band energies, 2 runs (12 atoms, 48 k-points, bands at 7 k-points, spin-polarised): 5.4 to 6.4 min each on 16 vCPUs (Intel Xeon).", "PBEsol+U single point, 2 runs (12 atoms, 3×3×3 k-mesh, spin-polarised): 33 to 78 s each on 4 vCPUs (Intel Xeon).", "PBEsol+U search for the lowest filling of the orbitals (12 atoms, 3×3×3 k-mesh, spin-polarised, light settings): 1.9 min on 4 vCPUs (Intel Xeon).", "Together these used 3.4 vCPU-hours."]}}